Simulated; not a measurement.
{"formula": "BiMgRh2O6", "space_group": "R3", "property": "Bader charges", "method": {"name": "r²SCAN, with Bader's analysis of the density", "program": "our DFT code", "known_error": "In our tests on over 100 crystals, our DFT code's and VASP's mean charges of an element differed by 0.01 e in the median, and by about 0.3 e at most, in perchlorates, where our DFT code's match a calculation with all the electrons."}, "notes": ["A Bader charge is not an oxidation state: in a salt it's usually smaller, and in an alloy it also counts how the atoms share the space.", "Our own script averages the atoms' charges, and gives any maximum of the density on a bond between two like atoms of a non-metal or metalloid to those atoms.", "Electrons between the atoms, as in an electride, count as an atom's unless the density has a maximum there.", "The values leave out spin–orbit coupling.", "The remaining notes are on the crystal's structure and ground state.", "Without a U, r²SCAN can turn an insulating oxide or halide with moments into a metal.", "r²SCAN can give a metal moments that are too large, or that the real one lacks, and can choose the wrong order."], "caution": "The crystal's structure or ground state is in some doubt; see the notes after the results.", "values": {"mean_charges_e": {"Bi": 2.09, "Mg": 1.76, "Rh": 1.41, "O": -1.11}, "mean_basin_volumes_Å3": {"Bi": 15.6, "Mg": 5.0, "Rh": 11.8, "O": 11.7}}, "structure": {"cell": {"a": 5.4, "c": 13.568}, "sites": [["Bi", "3a", 0, 0, 0], ["Mg", "3a", 0, 0, 0.4866], ["Rh", "3a", 0, 0, 0.2756], ["Rh", "3a", 0, 0, 0.7792], ["O", "9b", 0.0218, 0.7125, 0.8727], ["O", "9b", 0.0289, 0.4127, 0.042]], "relaxed_in": "r²SCAN", "starting_structure": "a calculated one from the Alexandria database"}, "ground_state": {"method": "r²SCAN", "program": "our DFT code", "energy_above_hull_meV_per_atom": 91, "magnetic_order": "ferromagnetic", "kind_of_order_is_decided_in_this_method": false}, "notes_on_the_results": {"notes": ["The remaining notes are on the crystal's structure and ground state.", "The magnetic order is undecided, since the lowest states are too close to rank with confidence."]}, "run_times": {"this_property": ["Our DFT code, r²SCAN single point with Bader charges (10 atoms, 9×9×9 k-mesh, spin-polarised): 44 s on 16 vCPUs (AMD EPYC)."]}}